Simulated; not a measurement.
{"material": "amorphous Ta₀.₉Sr₀.₁O₂.₃₅ on Si", "family": "amorphous insulators on silicon, germanium and other cubic channels", "design": {"channel": "Si", "host": "Ta", "guest": "Sr", "share": 0.1, "nitrogen": 0}, "what": "one periodic stack of amorphous Ta₀.₉Sr₀.₁O₂.₃₅ and Si(001), with two interfaces", "formula": "Sr3Ta28O89Si88", "method": "A stack is periodic, with two abrupt interfaces on Si(001), and has no native oxide, interlayer, hydrogen or fixed charge. The insulator has just enough extra anions to take the electrons of the faces' cut bonds. The insulator was melted and quenched between the faces by the learned potential PET-MAD, with every mass set to 25 u, under restraints that keep the channel whole, its back bonds free of anions, the anions apart and the film unpolarised. Then r²SCAN relaxed it for up to about eight steps at one k-point, with the channel's inner planes held, and lined up the two sides by the potentials at their atoms. The insulator's edges are medians over 6 cells of the glass alone, which PET-MAD quenched and r²SCAN relaxed. They are from PBE0 with 1/ε∞ of exact exchange, in one snapshot of PET-MAD's zero-point and 300 K vibrations. The channel's edges are HSE06's at r²SCAN's lattice, with the valence edge raised as spin–orbit coupling raises r²SCAN's. The code is our DFT code, but for the channel's lattice and spin–orbit shift and the glass's ε∞, which are VASP's.", "check_against_measurements": {"summary": "This method failed its check, against internal photoemission from one group on 12 channels and photoemission from seven groups on silicon. Between channels, a change in the insulator's conduction edge over the channel's valence edge was 0.68 eV off (root mean square), where 0.5 was allowed and predicting no change gives 0.70. A change of insulator was 0.69 eV off for electrons, against 0.64, and 0.87 for holes, against 0.92. Without silica, both were about twice as far off as predicting no change. Against internal photoemission, the conduction edges of insulators other than silica lay 0.5 eV too low on silicon, on average, and 0.5 eV too high on germanium. Barriers for holes were 0.7 eV too high on average, and Al₂O₃'s and HfO₂'s on silicon 0.9 to 2.3 eV too high. Nine of the alloy channels weren't compared, SiGe among them. The channel's gap, which the barrier for electrons subtracts, is unchecked, as are the density, the permittivity and the bonds.", "properties": {}}, "caveats": ["The potential feels no long-range field, and it sets where the ions near the interface end up, and so the interface's dipole. Melting eight pairs again in r²SCAN moved their mean barriers by up to 0.7 eV, and the standard errors leave that out.", "A stack has a gap if r²SCAN gives it over 0.3 eV at its one k-point. The others are averaged in, and the mean is unsound if they are the majority.", "By our own rule, a cell is partly crystallised if its cations' strongest Bragg peak is over half a perfect crystal's. Glassy ones have 0.15 to 0.4 of it, and some lie between.", "The hybrid's gaps of these glasses can miss those of real films by about 2 eV either way. Silica's is 9.9 eV against a measured 8.9 (Afanas'ev and Stesmans, 2000)."], "against_photoemission": "This very pair wasn't compared. In the check's Ta₂O₅ on Si, the barrier for holes is 0.53 eV above one group's measured value. This design may miss by another amount.", "this_stack": {"electron_barrier_ev": 1.101, "hole_barrier_ev": 3.516, "r2scan_gap_at_one_k_point_ev": 1.313}, "mean_of_all_stacks": {"electron_barrier_ev": 0.849, "hole_barrier_ev": 3.768, "percent_with_a_gap": 90.0}, "partly_crystallised": false, "strongest_bragg_peak_of_the_cations": 0.312, "mean_atom_of_the_channel_faces": {"bonds_to_insulator_anions": 2.0, "bonds_to_insulator_cations": 0.0, "bonds_along_the_face": 0.0, "share_with_under_four_bonds": 0.0}, "largest_force_left_ev_angstrom": 0.083, "quench_ps": 13.8, "structure_from_learned_potential": {"lattice_angstrom": [[10.88, 0.0, 0.0], [0.0, 10.88, 0.0], [0.0, 0.0, 30.647]], "sites_fractional": [["Si", 0.9782, 0.9732, 0.4432], ["Si", 0.2569, 0.2668, 0.4441], ["Si", 0.9751, 0.4791, 0.4492], ["Si", 0.2592, 0.768, 0.4441], ["Si", 0.4661, 0.9737, 0.4424], ["Si", 0.7554, 0.2831, 0.4445], ["Si", 0.4656, 0.468, 0.439], ["Si", 0.7736, 0.7677, 0.4423], ["Si", 0.1159, 0.3756, 0.4015], ["Si", 0.3647, 0.1221, 0.3999], ["Si", 0.121, 0.8729, 0.3982], ["Si", 0.3653, 0.6236, 0.4], ["Si", 0.6185, 0.3751, 0.396], ["Si", 0.8676, 0.1273, 0.4043], ["Si", 0.6195, 0.8711, 0.4013], ["Si", 0.8782, 0.622, 0.4005], ["Si", 0.9956, 0.2461, 0.3569], ["Si", 0.2449, 0.9987, 0.3544], ["Si", 0.9993, 0.7459, 0.3546], ["Si", 0.2425, 0.498, 0.3556], ["Si", 0.4955, 0.2433, 0.3547], ["Si", 0.7462, 0.0008, 0.3573], ["Si", 0.498, 0.745, 0.3559], ["Si", 0.7488, 0.5022, 0.3549], ["Si", 0.125, 0.125, 0.3106], ["Si", 0.375, 0.375, 0.3106], ["Si", 0.125, 0.625, 0.3106], ["Si", 0.375, 0.875, 0.3106], ["Si", 0.625, 0.125, 0.3106], ["Si", 0.875, 0.375, 0.3106], ["Si", 0.625, 0.625, 0.3106], ["Si", 0.875, 0.875, 0.3106], ["Si", 0.0, 0.0, 0.2662], ["Si", 0.25, 0.25, 0.2662], ["Si", 0.0, 0.5, 0.2662], ["Si", 0.25, 0.75, 0.2662], ["Si", 0.5, 0.0, 0.2662], ["Si", 0.75, 0.25, 0.2662], ["Si", 0.5, 0.5, 0.2662], ["Si", 0.75, 0.75, 0.2662], ["Si", 0.125, 0.375, 0.2219], ["Si", 0.375, 0.125, 0.2219], ["Si", 0.125, 0.875, 0.2219], ["Si", 0.375, 0.625, 0.2219], ["Si", 0.625, 0.375, 0.2219], ["Si", 0.875, 0.125, 0.2219], ["Si", 0.625, 0.875, 0.2219], ["Si", 0.875, 0.625, 0.2219], ["Si", 0.0, 0.25, 0.1775], ["Si", 0.25, 0.0, 0.1775], ["Si", 0.0, 0.75, 0.1775], ["Si", 0.25, 0.5, 0.1775], ["Si", 0.5, 0.25, 0.1775], ["Si", 0.75, 0.0, 0.1775], ["Si", 0.5, 0.75, 0.1775], ["Si", 0.75, 0.5, 0.1775], ["Si", 0.125, 0.125, 0.1331], ["Si", 0.375, 0.375, 0.1331], ["Si", 0.125, 0.625, 0.1331], ["Si", 0.375, 0.875, 0.1331], ["Si", 0.625, 0.125, 0.1331], ["Si", 0.875, 0.375, 0.1331], ["Si", 0.625, 0.625, 0.1331], ["Si", 0.875, 0.875, 0.1331], ["Si", 0.9998, 0.0043, 0.0884], ["Si", 0.2503, 0.2461, 0.0883], ["Si", 0.002, 0.4996, 0.0896], ["Si", 0.2507, 0.7476, 0.0899], ["Si", 0.5032, 0.0004, 0.0871], ["Si", 0.7498, 0.2465, 0.0867], ["Si", 0.5033, 0.4987, 0.0869], ["Si", 0.7504, 0.7476, 0.0866], ["Si", 0.1224, 0.3724, 0.0457], ["Si", 0.3761, 0.1239, 0.0425], ["Si", 0.1301, 0.8777, 0.0476], ["Si", 0.3724, 0.6254, 0.0441], ["Si", 0.6279, 0.371, 0.0407], ["Si", 0.8766, 0.1244, 0.0406], ["Si", 0.6263, 0.8754, 0.0409], ["Si", 0.8819, 0.6196, 0.0433], ["Si", 0.9845, 0.2721, 0.9977], ["Si", 0.2715, 0.9734, 0.0003], ["Si", 0.9942, 0.7696, 0.0037], ["Si", 0.2633, 0.4791, 0.0022], ["Si", 0.4734, 0.2721, 0.9972], ["Si", 0.7796, 0.9727, 0.996], ["Si", 0.4758, 0.7678, 0.9997], ["Si", 0.7777, 0.4761, 0.9982], ["Ta", 0.4105, 0.6664, 0.6053], ["Ta", 0.8378, 0.1234, 0.5839], ["Ta", 0.457, 0.4913, 0.8429], ["O", 0.1993, 0.8276, 0.8677], ["O", 0.7135, 0.9975, 0.7537], ["Ta", 0.0328, 0.8021, 0.6247], ["O", 0.9959, 0.4272, 0.6628], ["O", 0.7568, 0.0128, 0.9451], ["Ta", 0.6363, 0.0775, 0.8077], ["O", 0.8142, 0.8185, 0.7208], ["O", 0.9416, 0.226, 0.5333], ["O", 0.1862, 0.5096, 0.7163], ["O", 0.5277, 0.642, 0.8677], ["O", 0.693, 0.4847, 0.5625], ["O", 0.1907, 0.7089, 0.4857], ["O", 0.0208, 0.3698, 0.8764], ["O", 0.1872, 0.218, 0.4875], ["O", 0.7335, 0.6977, 0.4885], ["O", 0.3648, 0.5665, 0.7853], ["O", 0.8733, 0.8717, 0.4567], ["O", 0.3739, 0.8712, 0.9856], ["O", 0.3661, 0.8687, 0.4577], ["O", 0.4938, 0.2867, 0.6534], ["O", 0.5887, 0.7551, 0.7658], ["O", 0.07, 0.7408, 0.959], ["O", 0.3728, 0.8558, 0.7165], ["O", 0.8273, 0.1377, 0.6985], ["O", 0.7339, 0.0363, 0.5373], ["O", 0.6099, 0.4766, 0.8098], ["O", 0.2072, 0.1729, 0.5747], ["O", 0.9222, 0.792, 0.8603], ["Ta", 0.6025, 0.1383, 0.5288], ["Ta", 0.1511, 0.2137, 0.7542], ["O", 0.5408, 0.5519, 0.6281], ["O", 0.1231, 0.5086, 0.5849], ["O", 0.3086, 0.593, 0.6474], ["Ta", 0.1263, 0.6239, 0.5383], ["Ta", 0.4438, 0.9495, 0.6754], ["O", 0.3169, 0.277, 0.7312], ["Ta", 0.1771, 0.1487, 0.9139], ["O", 0.923, 0.2218, 0.6246], ["Ta", 0.0806, 0.136, 0.5308], ["O", 0.3337, 0.1103, 0.8852], ["O", 0.0692, 0.6039, 0.7995], ["Sr", 0.475, 0.6224, 0.7175], ["O", 0.7691, 0.2268, 0.8098], ["Sr", 0.3043, 0.9026, 0.8003], ["O", 0.2905, 0.6613, 0.5607], ["O", 0.934, 0.9101, 0.659], ["O", 0.8511, 0.1127, 0.8721], ["Sr", 0.1087, 0.0878, 0.6468], ["O", 0.7355, 0.3656, 0.6509], ["O", 0.4531, 0.3576, 0.5784], ["Ta", 0.9347, 0.2425, 0.8417], ["Ta", 0.8811, 0.3036, 0.6805], ["Ta", 0.9075, 0.5866, 0.8375], ["O", 0.5308, 0.5211, 0.4839], ["Ta", 0.1984, 0.5149, 0.7765], ["O", 0.7161, 0.5458, 0.9574], ["Ta", 0.6046, 0.3921, 0.611], ["O", 0.7188, 0.8043, 0.9086], ["O", 0.4905, 0.0076, 0.8016], ["O", 0.7793, 0.5809, 0.8771], ["O", 0.0219, 0.7394, 0.5636], ["O", 0.5, 0.4181, 0.8973], ["Ta", 0.3574, 0.2239, 0.6054], ["Ta", 0.1583, 0.4623, 0.8984], ["Ta", 0.4557, 0.2389, 0.887], ["O", 0.8811, 0.3742, 0.9815], ["O", 0.3667, 0.3659, 0.457], ["Ta", 0.705, 0.3664, 0.7769], ["O", 0.7323, 0.931, 0.8317], ["O", 0.0496, 0.0135, 0.4875], ["O", 0.6669, 0.2506, 0.4859], ["O", 0.2424, 0.3387, 0.6374], ["O", 0.0428, 0.6051, 0.8855], ["O", 0.6157, 0.9092, 0.6758], ["O", 0.879, 0.8603, 0.9918], ["O", 0.2519, 0.3111, 0.9089], ["O", 0.0015, 0.1947, 0.7897], ["O", 0.1724, 0.3559, 0.7947], ["O", 0.8223, 0.3854, 0.7324], ["O", 0.2086, 0.0197, 0.9552], ["O", 0.823, 0.6752, 0.7946], ["O", 0.0806, 0.1394, 0.8655], ["O", 0.7628, 0.0287, 0.6259], ["O", 0.4645, 0.126, 0.5669], ["Ta", 0.6462, 0.6524, 0.913], ["O", 0.1737, 0.8811, 0.6263], ["Ta", 0.8265, 0.9457, 0.8917], ["O", 0.3715, 0.3813, 0.9902], ["O", 0.536, 0.697, 0.5557], ["Ta", 0.0642, 0.7882, 0.898], ["O", 0.2732, 0.5208, 0.8597], ["O", 0.9923, 0.0286, 0.5748], ["O", 0.0312, 0.5272, 0.496], ["O", 0.9883, 0.9443, 0.9141], ["O", 0.4303, 0.82, 0.6284], ["Ta", 0.777, 0.9712, 0.6884], ["Ta", 0.7357, 0.819, 0.7757], ["O", 0.4948, 0.0907, 0.7094], ["O", 0.5259, 0.7033, 0.956], ["O", 0.0552, 0.2318, 0.7049], ["Ta", 0.4801, 0.261, 0.7168], ["O", 0.8575, 0.3872, 0.459], ["O", 0.3451, 0.0813, 0.644], ["O", 0.5897, 0.223, 0.7684], ["O", 0.5729, 0.4106, 0.7281], ["O", 0.4982, 0.2172, 0.9488], ["O", 0.1958, 0.5165, 0.9556], ["O", 0.5212, 0.0416, 0.485], ["O", 0.4149, 0.3208, 0.8317], ["O", 0.6855, 0.2422, 0.5764], ["Ta", 0.1531, 0.4893, 0.6488], ["O", 0.589, 0.1555, 0.8635], ["Ta", 0.6325, 0.5979, 0.5235], ["O", 0.0641, 0.6579, 0.6523], ["O", 0.867, 0.4233, 0.8162], ["O", 0.0594, 0.2219, 0.9553], ["O", 0.1995, 0.0563, 0.7571]]}, "structure_after_r2scan": {"lattice_angstrom": [[10.88, 0.0, 0.0], [0.0, 10.88, 0.0], [0.0, 0.0, 30.647]], "sites_fractional": [["Si", 0.9849, 0.9742, 0.4423], ["Si", 0.2639, 0.2686, 0.4429], ["Si", 0.9813, 0.4793, 0.4483], ["Si", 0.2658, 0.7705, 0.4438], ["Si", 0.4728, 0.9727, 0.442], ["Si", 0.7633, 0.2844, 0.444], ["Si", 0.4713, 0.4683, 0.4383], ["Si", 0.7822, 0.7695, 0.442], ["Si", 0.1207, 0.3757, 0.401], ["Si", 0.3708, 0.1221, 0.4001], ["Si", 0.1262, 0.8733, 0.3978], ["Si", 0.37, 0.6244, 0.4003], ["Si", 0.6238, 0.3752, 0.396], ["Si", 0.8731, 0.1283, 0.4044], ["Si", 0.625, 0.8702, 0.4014], ["Si", 0.8835, 0.6228, 0.4004], ["Si", 0.9981, 0.2477, 0.3564], ["Si", 0.2484, 0.0008, 0.3542], ["Si", 0.0022, 0.7479, 0.3542], ["Si", 0.2455, 0.5001, 0.3554], ["Si", 0.4981, 0.2451, 0.3545], ["Si", 0.7491, 0.002, 0.3572], ["Si", 0.5005, 0.7466, 0.3557], ["Si", 0.7516, 0.504, 0.3547], ["Si", 0.125, 0.125, 0.3106], ["Si", 0.375, 0.375, 0.3106], ["Si", 0.125, 0.625, 0.3106], ["Si", 0.375, 0.875, 0.3106], ["Si", 0.625, 0.125, 0.3106], ["Si", 0.875, 0.375, 0.3106], ["Si", 0.625, 0.625, 0.3106], ["Si", 0.875, 0.875, 0.3106], ["Si", 0.0, 0.0, 0.2662], ["Si", 0.25, 0.25, 0.2662], ["Si", 0.0, 0.5, 0.2662], ["Si", 0.25, 0.75, 0.2662], ["Si", 0.5, 0.0, 0.2662], ["Si", 0.75, 0.25, 0.2662], ["Si", 0.5, 0.5, 0.2662], ["Si", 0.75, 0.75, 0.2662], ["Si", 0.125, 0.375, 0.2219], ["Si", 0.375, 0.125, 0.2219], ["Si", 0.125, 0.875, 0.2219], ["Si", 0.375, 0.625, 0.2219], ["Si", 0.625, 0.375, 0.2219], ["Si", 0.875, 0.125, 0.2219], ["Si", 0.625, 0.875, 0.2219], ["Si", 0.875, 0.625, 0.2219], ["Si", 0.0, 0.25, 0.1775], ["Si", 0.25, 0.0, 0.1775], ["Si", 0.0, 0.75, 0.1775], ["Si", 0.25, 0.5, 0.1775], ["Si", 0.5, 0.25, 0.1775], ["Si", 0.75, 0.0, 0.1775], ["Si", 0.5, 0.75, 0.1775], ["Si", 0.75, 0.5, 0.1775], ["Si", 0.125, 0.125, 0.1331], ["Si", 0.375, 0.375, 0.1331], ["Si", 0.125, 0.625, 0.1331], ["Si", 0.375, 0.875, 0.1331], ["Si", 0.625, 0.125, 0.1331], ["Si", 0.875, 0.375, 0.1331], ["Si", 0.625, 0.625, 0.1331], ["Si", 0.875, 0.875, 0.1331], ["Si", 0.9989, 0.0051, 0.0892], ["Si", 0.2495, 0.2475, 0.0886], ["Si", 0.0017, 0.5003, 0.0898], ["Si", 0.2501, 0.7484, 0.0901], ["Si", 0.5028, 0.0013, 0.0877], ["Si", 0.7475, 0.2488, 0.0875], ["Si", 0.5016, 0.5, 0.0875], ["Si", 0.7503, 0.7491, 0.0871], ["Si", 0.1225, 0.374, 0.0454], ["Si", 0.3769, 0.1265, 0.0433], ["Si", 0.1302, 0.8808, 0.0484], ["Si", 0.3725, 0.6269, 0.0443], ["Si", 0.6255, 0.3741, 0.0414], ["Si", 0.8746, 0.1263, 0.0422], ["Si", 0.6259, 0.877, 0.0414], ["Si", 0.8827, 0.6231, 0.0439], ["Si", 0.9792, 0.2742, 0.0], ["Si", 0.2723, 0.9768, 0.0022], ["Si", 0.9946, 0.7742, 0.0048], ["Si", 0.2639, 0.4816, 0.0026], ["Si", 0.4728, 0.2746, 0.9981], ["Si", 0.7792, 0.9755, 0.9979], ["Si", 0.4757, 0.7708, 0.0007], ["Si", 0.776, 0.4805, 0.0007], ["Ta", 0.4255, 0.6594, 0.6031], ["Ta", 0.8522, 0.1145, 0.5831], ["Ta", 0.4628, 0.4894, 0.8443], ["O", 0.2012, 0.8419, 0.8682], ["O", 0.7191, 0.9924, 0.7541], ["Ta", 0.0479, 0.7994, 0.6251], ["O", 0.0122, 0.4199, 0.6649], ["O", 0.7587, 0.0189, 0.9471], ["Ta", 0.6364, 0.0715, 0.8057], ["O", 0.8373, 0.8218, 0.7246], ["O", 0.9543, 0.2207, 0.5337], ["O", 0.2019, 0.5069, 0.7153], ["O", 0.5355, 0.6395, 0.869], ["O", 0.7062, 0.4825, 0.5611], ["O", 0.1983, 0.7143, 0.4865], ["O", 0.0135, 0.3978, 0.8699], ["O", 0.1955, 0.2216, 0.4873], ["O", 0.7473, 0.6985, 0.4886], ["O", 0.3705, 0.5702, 0.7864], ["O", 0.8803, 0.8743, 0.4573], ["O", 0.3726, 0.8734, 0.9868], ["O", 0.3709, 0.8714, 0.4588], ["O", 0.5072, 0.2835, 0.6502], ["O", 0.6078, 0.7465, 0.7648], ["O", 0.0693, 0.7509, 0.9593], ["O", 0.3872, 0.8577, 0.7145], ["O", 0.8336, 0.1335, 0.6983], ["O", 0.7482, 0.0326, 0.5363], ["O", 0.6103, 0.4722, 0.809], ["O", 0.2227, 0.1677, 0.5734], ["O", 0.9238, 0.8159, 0.8632], ["Ta", 0.6158, 0.1335, 0.5275], ["Ta", 0.1578, 0.2062, 0.7545], ["O", 0.5524, 0.5456, 0.6261], ["O", 0.1326, 0.5061, 0.585], ["O", 0.3213, 0.5889, 0.6459], ["Ta", 0.1375, 0.621, 0.5367], ["Ta", 0.4615, 0.944, 0.6724], ["O", 0.3238, 0.2562, 0.7274], ["Ta", 0.1649, 0.1521, 0.9158], ["O", 0.9316, 0.2169, 0.6247], ["Ta", 0.0943, 0.1334, 0.5291], ["O", 0.3285, 0.1244, 0.889], ["O", 0.0741, 0.5897, 0.7995], ["Sr", 0.4842, 0.619, 0.7166], ["O", 0.7681, 0.2205, 0.8068], ["Sr", 0.311, 0.8856, 0.7987], ["O", 0.3053, 0.6478, 0.5589], ["O", 0.949, 0.9056, 0.6601], ["O", 0.8496, 0.1202, 0.8715], ["Sr", 0.125, 0.0863, 0.6445], ["O", 0.749, 0.3641, 0.6495], ["O", 0.469, 0.351, 0.5753], ["Ta", 0.9314, 0.2497, 0.8394], ["Ta", 0.8931, 0.2985, 0.6802], ["Ta", 0.9162, 0.5704, 0.8404], ["O", 0.538, 0.5206, 0.4833], ["Ta", 0.2078, 0.5109, 0.7753], ["O", 0.7161, 0.5497, 0.9592], ["Ta", 0.6225, 0.3866, 0.608], ["O", 0.7231, 0.8097, 0.9104], ["O", 0.4896, 0.0031, 0.7998], ["O", 0.7901, 0.5835, 0.8799], ["O", 0.0382, 0.7363, 0.5642], ["O", 0.5058, 0.4145, 0.8982], ["Ta", 0.3731, 0.2197, 0.603], ["Ta", 0.1593, 0.4751, 0.8993], ["Ta", 0.4633, 0.2344, 0.8879], ["O", 0.8778, 0.3777, 0.9838], ["O", 0.372, 0.3677, 0.4571], ["Ta", 0.7028, 0.3615, 0.7747], ["O", 0.7322, 0.9311, 0.8324], ["O", 0.0603, 0.0111, 0.4866], ["O", 0.6771, 0.2506, 0.4863], ["O", 0.2563, 0.3359, 0.6357], ["O", 0.0473, 0.6203, 0.8858], ["O", 0.6328, 0.8952, 0.6751], ["O", 0.8789, 0.8638, 0.9928], ["O", 0.2267, 0.3186, 0.9124], ["O", 0.0024, 0.2054, 0.788], ["O", 0.1916, 0.3498, 0.7925], ["O", 0.8252, 0.3781, 0.7314], ["O", 0.2087, 0.0267, 0.9577], ["O", 0.839, 0.6742, 0.7992], ["O", 0.0754, 0.1593, 0.865], ["O", 0.7787, 0.0209, 0.6256], ["O", 0.4812, 0.1178, 0.5675], ["Ta", 0.6514, 0.6585, 0.9149], ["O", 0.1904, 0.8755, 0.6292], ["Ta", 0.8296, 0.9566, 0.8931], ["O", 0.3694, 0.3819, 0.9891], ["O", 0.5504, 0.6923, 0.5548], ["Ta", 0.0662, 0.8056, 0.8991], ["O", 0.2817, 0.5233, 0.8619], ["O", 0.0079, 0.0244, 0.5753], ["O", 0.0406, 0.5261, 0.4952], ["O", 0.9943, 0.9651, 0.9165], ["O", 0.4466, 0.8134, 0.6267], ["Ta", 0.7903, 0.9652, 0.689], ["Ta", 0.7508, 0.8146, 0.7781], ["O", 0.5242, 0.0861, 0.7041], ["O", 0.5276, 0.7091, 0.9564], ["O", 0.0629, 0.2182, 0.7045], ["Ta", 0.4878, 0.252, 0.7129], ["O", 0.8635, 0.389, 0.4601], ["O", 0.3612, 0.0783, 0.6432], ["O", 0.5859, 0.2192, 0.7675], ["O", 0.5748, 0.4051, 0.7262], ["O", 0.5028, 0.218, 0.95], ["O", 0.1982, 0.5285, 0.9564], ["O", 0.5317, 0.0383, 0.4848], ["O", 0.4173, 0.3195, 0.8337], ["O", 0.7003, 0.2356, 0.5766], ["Ta", 0.1664, 0.4859, 0.6468], ["O", 0.5908, 0.1464, 0.8632], ["Ta", 0.6455, 0.5953, 0.5212], ["O", 0.0763, 0.6541, 0.6525], ["O", 0.8556, 0.4178, 0.8151], ["O", 0.0453, 0.2201, 0.9563], ["O", 0.2003, 0.0498, 0.7637]]}, "definitions": "The barrier for holes is the channel's valence edge less the insulator's, and that for electrons is the insulator's conduction edge less the channel's. By our own rule, the glass's valence edge passes over one filled level for every 20 anions, which in oxides usually puts it 0.2 to 0.7 eV under the highest, and with nitrogen can put it further. Its conduction edge passes over up to as many empty levels that are spread over fewer than ten atoms.", "run_times": ["r²SCAN and HSE06 on the channel's crystal in our DFT code (8 atoms): 26 s on 16 vCPUs (Intel Xeon).", "melt, quench and vibrations of the glass with PET-MAD, 6 runs (97 atoms): 2,061 to 2,220 s each on 4 vCPUs (AMD EPYC).", "r²SCAN relaxation of the glass in our DFT code, 6 runs (97 atoms): 237 to 556 s each on 16 vCPUs (AMD EPYC, Intel Xeon).", "levels of the glass in our DFT code, once with HSE06 and twice with dielectric-dependent PBE0, 6 runs (97 atoms): 220 to 418 s each on 16 vCPUs (AMD EPYC, Intel Xeon).", "melt and quench of the insulator on the channel with PET-MAD, 10 runs (208 atoms): 887 to 1,554 s each on 16 vCPUs (AMD EPYC).", "r²SCAN relaxation of the stack in our DFT code, 10 runs (208 atoms): 85 to 302 s each on 16 vCPUs (AMD EPYC)."]}